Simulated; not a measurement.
{"formula": "KCu2VSe4", "space_group": "Ama2", "property": "piezoelectric response", "method": {"name": "r²SCAN, from the Berry phases and stresses of strained cells, the Born charges and the vibrations at Γ, at 0 K", "program": "dft", "known_error": "In our tests of r²SCAN on three crystals like wurtzite, d₃₃ was 2 to 20% from the measured one, and a soft crystal's coefficients, or those whose electrons' and atoms' parts largely cancel, can be much further off."}, "notes": ["The coefficients are the independent ones of one domain, in Voigt's notation, with x along a and y in the plane of a and b. e is for a held strain, and d for a free crystal. Both change sign in the inverted crystal.", "The remaining notes are on the crystal's structure and ground state.", "r²SCAN puts Cu's and Ag's filled d levels too high, so such a compound's gap is typically 0.6 to 1.1 eV too narrow, and can close."], "caution": "Some of these results are doubtful; see the notes after them.", "values": {"largest_longitudinal_e_C_per_m2": 0.53, "largest_longitudinal_d_pC_per_N": null, "largest_shear_d_pC_per_N": null, "size_of_hydrostatic_d_pC_per_N": 3.0, "largest_longitudinal_g_mV_m_per_N": null, "largest_thickness_coupling_k2_percent": null, "largest_shear_thickness_coupling_k2_percent": null, "largest_clamped_film_e31f_C_per_m2": null, "largest_harvesting_figure_GPa": null, "e_C_per_m2": {"e15": 0.61, "e24": 0.08, "e31": 0.07, "e32": 0.04, "e33": 0.15}, "d_pC_per_N": null, "elastic_constants_GPa": {"C11": 39.1, "C12": 13.8, "C13": 11.1, "C22": 32.9, "C23": 15.2, "C33": 71.1, "C44": 9.9, "C55": 7.1, "C66": 6.3}}, "structure": {"cell": {"a": 7.625, "b": 18.706, "c": 5.566}, "sites": [["K", "4b", 0.25, 0.1846, 0], ["Cu", "4a", 0, 0, 0.2528], ["Cu", "4b", 0.25, 0.3921, 0.2358], ["V", "4b", 0.25, 0.3921, 0.7364], ["Se", "4b", 0.25, 0.2918, 0.5017], ["Se", "4b", 0.25, 0.4951, 0.4926], ["Se", "8c", -0.0007, 0.1092, 0.4746]], "relaxed_in": "r²SCAN", "starting_structure": "a measured one from the Crystallography Open Database"}, "ground_state": {"method": "r²SCAN", "program": "dft", "energy_above_hull_meV_per_atom": 0, "magnetic_order": "none"}, "notes_on_the_results": {"notes": ["Strain coefficients, for a free crystal, as calculated but too unsure to count: d₁₅ = 85.5, d₂₄ = 8.3, d₃₁ = 1.5, d₃₂ = −0.5 and d₃₃ = 1.9 pC/N.", "The longitudinal e is largest in size along (x, y, z) = (0.79, 0.00, 0.61), at +0.53 C/m². Of that, −0.23 comes from the electrons with the atoms held, and +0.76 from the atoms' shifts, to which the vibration at 30 cm⁻¹ (53% Se and 37% K, by kinetic energy) gives +0.42.", "The coupling k² of a plate's longitudinal thickness vibration is too unsure to count as a result, since a strain or a vibration is so soft that a small error in its stiffness would change it by more than a quarter. A shear thickness vibration's k² is too unsure to count as a result, since a small error in the forces would change it by more than a quarter.", "A clamped film's transverse coefficient e₃₁,f is too unsure to count as a result, since a small error in the forces would change it by more than a quarter.", "The strain coefficients d are too unsure to count one by one, since together they would change by more than a quarter with C₁₁, C₂₂, … C₆₆ each 1 GPa stiffer and the vibrations stiffer by their likely error. Most of that change comes from the vibrations, the lowest of which is at 30 cm⁻¹. So stiffened, the largest longitudinal d would be 19.4 pC/N, a plate's largest voltage coefficient g would be 150 mV m/N and the largest shear coefficient would be 48.1 pC/N. The hydrostatic coefficient, which is the polarisation that an equal pressure on all sides gives, is less sensitive, and is 3.0 pC/N in size. For a field along the polar axis, in whichever sense gives the larger result, the least of the three principal strain coefficients is −0.5 pC/N. That is no further from zero than its error of 0.8 pC/N, so its sign isn't settled.", "Those oversensitive figures came out as follows: the longitudinal k² 5.6%, the shear k² 24.3%, e₃₁,f 0.99 C/m², e₃₁,f²/ε 5.7 GPa, the largest longitudinal d 33.8 pC/N, a plate's largest g 209.9 mV m/N and the largest shear coefficient 85.5 pC/N."]}, "run_times": {"this_property": ["r²SCAN DFPT Γ-point phonons, permittivity and Born charges with their ground state (16 atoms, 72 k-points, further k-points of its own for the field's response): 2.9 min on 16 vCPUs (Intel Xeon).", "r²SCAN DFPT Γ-point phonons with their ground state (16 atoms, 216 k-points): 4.0 min on 16 vCPUs (Intel Xeon).", "r²SCAN single point with Berry-phase polarisation, 7 runs (16 atoms, 180 k-points): 25 to 45 s each on 16 vCPUs (Intel Xeon), summing to 4.4 min.", "Together these used 3.0 vCPU-hours."]}}